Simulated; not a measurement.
{"formula": "La2Ir3PtGa4", "space_group": "P-4m2", "property": "optical response and colour of a metal", "method": {"name": "r²SCAN", "program": "dft", "known_error": "In our tests on 21 metals, its reflectance near 633 nm missed the measured one by 4 percentage points in the median, but by 19 to 28 in copper, TiN and AuAl₂, and in an earlier test by 38 in VN."}, "notes": ["The spectrum is that of independent particles, without local fields or spin–orbit coupling. The free electrons' damping isn't calculated, but taken as 0.1 eV. The transitions between bands are smeared by 0.1 eV, and their lifetimes, which would smooth peaks and dips, are left out.", "A reflectance is a flat surface's at normal incidence, and the colour is that of its mirror reflection in daylight. They and ε are means over polarisations. The film is free-standing and has that mean ε, and the sunlight is AM1.5G. The sphere is far smaller than the wavelength, and a value for a range is a mean over photon energy. The dip is the lowest clear local minimum from 390 to 750 nm, and its place is only rough.", "r²SCAN misplaces the f levels of La, so the transitions from or to them are unreliable.", "The lowest plasmon is taken as the first energy at which ε₁ rises through zero with an ε₂ under 2, or under 5 if that zero is sharp. The strongest peak of energy loss can lie far higher. Over 8 eV ε₁ often grazes zero, so the plasmon can be many eV wide, and another zero could have counted. Its energy hasn't been tested against measurement."], "values": {"unscreened_plasma_energy_of_free_electrons_eV": 3.92, "least_unscreened_plasma_energy_over_polarisations_eV": 3.06, "polarisation_of_plasmon_and_onset": "across c", "lowest_plasmon_eV": 14.14, "interband_onset_eV": null, "reflectance_percent": {"450 nm": 53, "550 nm": 52, "633 nm": 49, "650 nm": 51}, "permittivity_at_633_nm": {"ε1": 1.0, "ε2": 16}, "dip_in_reflectance": {"wavelength_nm": 610, "reflectance_percent": 48}, "interband_ε2": {"0.5 eV": 65, "0.75 eV": 43, "1 eV": 36, "1.25 eV": 26, "1.5 eV": 24, "2 eV": 16, "3 eV": 14, "5 eV": 7.2}, "colour_CIELAB": {"L*": 77, "a*": -3, "b*": -2, "C*": 3}, "sunlight_absorbed_by_an_opaque_piece_percent": 42, "daylight_through_a_10_nm_film_percent": 24, "width_of_hyperbolic_range_eV": 0.0, "absorption_of_a_small_sphere_in_water_um2_per_um3": {"400 to 700 nm": 15, "700 to 1350 nm": 5.6}, "mean_interband_ε2_from_800_to_2500_nm": 36}, "structure": {"cell": {"a": 4.263, "c": 10.453}, "sites": [["La", "2g", 0, 0.5, 0.2492], ["Ir", "1a", 0, 0, 0], ["Ir", "2g", 0, 0.5, 0.6318], ["Pt", "1b", 0.5, 0.5, 0], ["Ga", "1c", 0.5, 0.5, 0.5], ["Ga", "1d", 0, 0, 0.5], ["Ga", "2g", 0, 0.5, 0.8719]], "relaxed_in": "r²SCAN", "starting_structure": "a calculated one from the Alexandria database"}, "ground_state": {"method": "r²SCAN", "program": "dft", "energy_above_hull_meV_per_atom": 29, "magnetic_order": "none"}, "notes_on_the_results": {"notes": ["The free electrons' plasma energy is 3.92 eV (4.3 across c and 3.1 along c). The plasmon is given for light polarised across c, where the crystal conducts best. That polarisation's ε₁ first rises through zero at 1.22 eV, but with an ε₂ of 28 that is too damped to count as a plasmon. The lowest zero that is sharp, or has little loss, is the plasmon at 14.14 eV.", "For light polarised across c, the ε₂ of the transitions between bands is already over 1 at 0.3 eV, the lowest energy that is looked at, so no onset is given. A clear window, in which it stays under 1 just above the plasmon, is looked for only where the plasmon lies under 5 eV.", "At 633 nm, depending on the polarisation, it reflects 51% across c and 45% along c, a contrast of 5 points by the unrounded values.", "The absorption of a small sphere of it in water has no strong, clear peak between 0.5 and 5 eV, but rises to 63 μm² per μm³ by 5 eV. The sphere's plasmon needs ε₁ near −3.5 and a small ε₂.", "From 6.87 eV to 7.90 eV, ε₁ is negative for one polarisation and positive for another, and that is the widest of several such stretches. But to count as hyperbolic it has to be larger in size than ε₂ in both, and no such range is 0.05 eV wide. Within that stretch it comes nearest at 7.25 eV, where ε is 0.86 + 5.6i across c and −0.92 + 5.9i along c."]}, "run_times": {"this_property": ["r²SCAN single point with independent-particle optics (10 atoms, 294 k-points, 147-point k-mesh for the optics, 176 bands, k·p interpolation between the k-points): 1.9 min on 4 vCPUs (AMD EPYC)."]}}